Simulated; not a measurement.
{"formula": "Y4PSeS2", "space_group": "P2/m", "property": "orbital make-up of the electronic states", "method": {"name": "r²SCAN, with Löwdin's projections of the states", "program": "our DFT code", "known_error": "In our tests on 61 crystals, our DFT code and VASP agreed within 0.05 eV on a centre and 1 point on a share nine times in ten, but another choice of orbitals often changes a share by 10 to 60% of itself, and typically moves a centre by 0.1 eV, or by 0.3 for an early metal's d and 0.7 for a metal's p."}, "notes": ["Our DFT code projects the states on free atoms' orbitals, made orthogonal by Löwdin's method, and our own script averages over energy, so counts and shares are approximate.", "A shell's centre is the mean energy of the middle 80% of its filled states, over all its element's atoms, and its marks are the means around their 10% and 90% points. Its count includes its share of the bonds, so a formally empty shell has one too.", "Energies are from the Fermi level, and states are counted down to −17 eV. A shell may have gaps between its marks, so its centre is a mean and needn't be a level. Weight in a distant band can pull a mark far out, and the centre too.", "Densities of states are of both spins, and are converged to about 5%, except beside narrow peaks and in dips. Those at the Fermi level are averaged over about 0.1 eV, so beside a steep edge they take in its tail.", "The rest of the states lies in shells that aren't named, such as most elements' outer s, or in no orbital, as between the atoms. Most metals' empty p shells aren't projected on, so their neighbours' counts and shares take in part of that weight.", "The d shell of Y is wide enough to take in part of the neighbours' states, so its weight in the filled states and at the Fermi level can be too high.", "These states are calculated without spin–orbit coupling, which would split Se 4p."], "values": {"filled_shells": {"Y 4d": {"electrons_per_atom": 2.1, "centre_eV": null, "lower_mark_eV": null, "upper_mark_eV": -0.4}, "P 3p": {"electrons_per_atom": 3.9, "centre_eV": -3.57, "lower_mark_eV": -4.8, "upper_mark_eV": -3.0}, "Se 4p": {"electrons_per_atom": 4.6, "centre_eV": -5.04, "lower_mark_eV": -6.2, "upper_mark_eV": -4.0}, "S 3p": {"electrons_per_atom": 4.7, "centre_eV": -5.44, "lower_mark_eV": -6.4, "upper_mark_eV": -4.3}}, "states_at_the_fermi_level_per_eV_per_atom": 0.36, "mean_states_per_eV_per_atom_in_ranges_from_the_fermi_level": {"−1.5 to 0 eV": 0.23, "−0.3 to 0 eV": 0.31, "0 to 0.3 eV": 0.4, "0 to 1.5 eV": 0.53}, "shares_at_the_fermi_level_percent": {"Y 4d": 84, "S 3p": 4, "Se 4p": 3, "P 3p": 2, "the rest": 7}, "states_at_the_fermi_level_per_eV_per_atom_of_its_element": {"Y 4d": 0.61, "P 3p": 0.068, "Se 4p": 0.075, "S 3p": 0.063}}, "structure": {"cell": {"a": 6.858, "b": 3.973, "c": 6.937, "beta": 109.38}, "sites": [["Y", "2m", 0.258, 0, 0.768], ["Y", "2n", 0.2477, 0.5, 0.2358], ["P", "1a", 0, 0, 0], ["Se", "1f", 0, 0.5, 0.5], ["S", "1e", 0.5, 0.5, 0], ["S", "1g", 0.5, 0, 0.5]], "relaxed_in": "r²SCAN", "starting_structure": "a calculated one from the Alexandria database"}, "ground_state": {"method": "r²SCAN", "program": "our DFT code", "energy_above_hull_meV_per_atom": 11, "magnetic_order": "none"}, "notes_on_the_results": {"notes": ["Part of Y 4d lies far down, among the s bands, which pull its lower mark down to −10.8 eV, and can pull its centre too, which comes out at −3.99 eV, so neither is given as a value.", "Within 1.5 eV of the Fermi level the density of states, per eV and atom and averaged over about 0.1 eV, is highest (0.74) at the upper end of that range. Within 1.5 eV of the Fermi level it is lowest (0.096) at the lower end of that range."]}, "run_times": {"this_property": ["Our DFT code, r²SCAN single point with density of states (8 atoms, 324 k-points, 1,700-point k-mesh for the density of states): 28 s on 16 vCPUs (AMD EPYC)."]}}